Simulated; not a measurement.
{"property": "core-level binding energies and their shifts (XPS)", "surface": "bare Ru(0001)", "species": "COS (carbonyl sulfide), adsorbed whole. Its S is bonded to 1 Ru of the surface.", "structure_from": "r²SCAN+rVV10 in our DFT code relaxed it, after a search with a learned potential. It's the lowest structure found in which the adsorbate stays whole, but the search also met a lower product of a reaction. In that functional it lies at -0.78 eV from the clean slab and the free adsorbate.", "series": ["Core levels after adsorption of COS on the close-packed faces of bare metals, changing the metal", "Core levels after adsorption of COS on the metals, nitrides and oxides that meet in selective deposition, changing the surface", "Core levels after adsorption of COS on Ru(0001), changing how the surface is ended"], "slab": "The slab was cut from the bulk crystal, with 4 atomic layers. The lowest 2 are held at the bulk's places. Here its cell has 64 Ru, O, C and S in all, on 1.01 nm², which makes 0.99 of the added species per nm².", "definition": "A binding energy is the energy that takes one electron out of that atom's core shell, with the other electrons relaxed and the nuclei held, as in the main line of an X-ray photoelectron spectrum (XPS). It counts from the Fermi level. For a shift from a gas, the clean face's work function is added. A shift is this line less the other, so that a positive one is a higher binding energy. Its initial-state part is the change in the depth of the shell's Kohn–Sham level without a hole, and its final-state part is the rest, which is negative where the hole is better screened. Satellites, multiplets and vibrations are left out.", "method": "Plane-wave PAW DFT in VASP 6.6.1, in r²SCAN, RPBE and PBEsol, all on that one structure, with a cutoff of 450 eV, real-space projectors, Gaussian smearing of 0.15 eV, a shifted 3×3 mesh, and the Coulomb kernel cut off across the vacuum. The PAW files are Ru, O, C and S_GW. Each energy is the difference of two self-consistent total energies, with and without the hole (ΔSCF). The hole is spherical and has no spin, and the rest of the core is frozen. The runs have no spin. The electron goes to the Fermi level. Our own classical correction, for a charge and its mirror image with the calculated dipole, takes out the repulsion of the hole's periodic images. Charges are Bader's, from critic2, and count the hole's own. They're only a rough guide to a shift, since a hole makes its atom's basin swell, and the border between two atoms of one element moves easily. So a species' gain of Bader electrons overstates what the hole draws from the slab, most of all where its atom is bonded to the surface. A bond here is a distance within about 0.4 Å of the sum of two covalent radii.", "scale": "The calculation gives only differences, so each functional is made to match one measured line of each element, which no shift depends on: S 2p3/2 at 170.2 eV in H2S gas (as given by Jolly, 1980); O 1s at 539.9 eV in H2O gas (as given by Ozaki et al., 2016); C 1s at 290.84 eV in CH4 gas (as given by Wang and Chong, 2025); Ru 3d5/2 at 280 eV from the Fermi level in ruthenium (as given by the X-Ray Data Booklet).", "known_errors": "Our lab check was on faces of metals, clean and with atoms or small molecules. r²SCAN missed 19 measured shifts of the substrate's own top atoms by 0.07 eV on average, or 20% of their mean size (RPBE by 0.06 eV and PBEsol by 0.06 eV), and by 0.1 at most, and had the right sign in 15 of the 15 of 0.2 eV or more. It missed 34 binding energies by 0.20 eV on average, or 0.05% (RPBE by 0.26 eV and PBEsol by 0.27 eV), and by 0.7 at most. In a change of those from one species or surface to another it missed by 0.29 eV, or 23% of the changes' mean size. That met our own marks. It had no case like this one, with such a species on this sort of substrate, so these values' errors may be larger. On the molecules by which we chose the PAW files, r²SCAN's shifts differed on average from those of all-electron PySCF, whose whole core relaxes, by 0.29 eV for S (6%; 6 molecules; 0.05 eV in the final-state part alone), 0.03 eV for O (2%; 8 molecules; 0.05 eV in the final-state part alone), 0.05 eV for C (1%; 10 molecules; 0.03 eV in the final-state part alone) and 0.34 eV for Ru (5%; 3 molecules; 0.07 eV in the final-state part alone). In tests on Al, Cu or Ru, a line moved by 0.02 eV on average and 0.07 at most with the holes twice as far apart, at the same coverage (6 holes, in PBEsol); by 0.01 eV on average and 0.02 at most with a finer k-mesh (6 holes, in PBEsol); by 0.04 eV on average and 0.14 at most with a cutoff of 600 eV and exact projectors (6 holes, in r²SCAN). At the top of a tall species the holes' distance moved one by 0.11 eV. No thicker slab of a metal was tested. No shift of a surface species from a free molecule was checked against measurements, and such a one also has the error of the face's vacuum level. The lines are for this coverage, and include the field of the species in the other cells. In three PBEsol tests outside metals, a quarter of the coverage moved a line by 0.14 to 0.37 eV, or 14 to 27% of the species' change to the vacuum level. A line also depends on its structure: bonds 0.02 Å shorter moved one molecule's Hf 4f by 0.22 eV.", "substrate": {"about": "Its own lines are of a hole in a supercell of 96 atoms of the bulk crystal, at the slab's calculated lattice. The scales' crystals have lattices of their own, so even a pure metal's line can differ a little from the one that sets its scale.", "binding_energy_eV": {"Ru 3d5/2": {"r²SCAN": 279.99, "RPBE": 280.0, "PBEsol": 279.99}}, "clean_face's_work_function_eV": {"r²SCAN": 5.05, "RPBE": 4.87, "PBEsol": 5.17}, "work_function_with_the_species_in_r²SCAN_eV": 4.68}, "lines": [{"line": "S 2p3/2", "atom": "S1", "which_is": "S in COS, bonded to C, and to Ru of the surface", "atoms_like_it_with_itself": 1, "bond_lengths_ang": {"C": [1.59], "surface Ru": [2.41]}, "height_over_the_clean_face's_outermost_heavy_atom_ang": 2.4, "binding_energy_eV": {"r²SCAN": 163.63, "RPBE": 163.54, "PBEsol": 163.54}, "shifts": [{"from": "free COS's S bonded to C", "eV": {"r²SCAN": -2.01, "RPBE": -2.17, "PBEsol": -1.99}, "initial-state_part_in_r²SCAN_eV": 1.4, "final-state_part_in_r²SCAN_eV": -3.41}], "in_r²SCAN": {"bader_charge_without_and_with_the_hole_e": [0.42, 0.1], "species'_gain_of_bader_electrons_with_the_hole": 0.72, "correction_for_the_hole's_images_already_included_eV": -0.01}}, {"line": "O 1s", "atom": "O2", "which_is": "O in COS, bonded to C", "atoms_like_it_with_itself": 1, "bond_lengths_ang": {"C": [1.15]}, "height_over_the_clean_face's_outermost_heavy_atom_ang": 3.4, "binding_energy_eV": {"r²SCAN": 532.82, "RPBE": 532.67, "PBEsol": 532.71}, "shifts": [{"from": "free COS's O bonded to C", "eV": {"r²SCAN": -2.56, "RPBE": -2.73, "PBEsol": -2.53}, "initial-state_part_in_r²SCAN_eV": 1.08, "final-state_part_in_r²SCAN_eV": -3.64}], "in_r²SCAN": {"bader_charge_without_and_with_the_hole_e": [-1.08, -0.71], "species'_gain_of_bader_electrons_with_the_hole": 0.82, "correction_for_the_hole's_images_already_included_eV": -0.01}}, {"line": "C 1s", "atom": "C3", "which_is": "C in COS, bonded to O and S", "atoms_like_it_with_itself": 1, "bond_lengths_ang": {"O": [1.15], "S": [1.59]}, "height_over_the_clean_face's_outermost_heavy_atom_ang": 3.0, "binding_energy_eV": {"r²SCAN": 286.86, "RPBE": 286.57, "PBEsol": 286.73}, "shifts": [{"from": "free COS's C bonded to O and S", "eV": {"r²SCAN": -3.49, "RPBE": -3.59, "PBEsol": -3.32}, "initial-state_part_in_r²SCAN_eV": 0.98, "final-state_part_in_r²SCAN_eV": -4.47}], "in_r²SCAN": {"bader_charge_without_and_with_the_hole_e": [0.65, -0.15], "species'_gain_of_bader_electrons_with_the_hole": 0.98, "correction_for_the_hole's_images_already_included_eV": 0.0}}, {"line": "Ru 3d5/2", "atom": "Ru4", "which_is": "surface Ru bonded to 9 Ru, and to S of the species", "atoms_like_it_with_itself": 1, "bond_lengths_ang": {"Ru": "2.62 to 2.73", "species S": [2.41]}, "height_over_the_clean_face's_outermost_heavy_atom_ang": 0.1, "binding_energy_eV": {"r²SCAN": 279.7, "RPBE": 279.72, "PBEsol": 279.74}, "shifts": [{"from": "the substrate's own line", "eV": {"r²SCAN": -0.29, "RPBE": -0.28, "PBEsol": -0.25}, "initial-state_part_in_r²SCAN_eV": -0.28, "final-state_part_in_r²SCAN_eV": -0.01}], "in_r²SCAN": {"bader_charge_without_and_with_the_hole_e": [-0.01, -0.28], "correction_for_the_hole's_images_already_included_eV": 0.0}}], "agreement_of_the_functionals": {"shifts_whose_sign_they_agree_on": 4, "shifts_whose_sign_they_disagree_on": 0, "their_mean_span": "0.17 eV, or 8% of the shifts' mean size"}, "clean_face's_top_atoms'_binding_energies_in_r²SCAN_eV": ["Ru bonded to 9 Ru, 0.0 Å deep: 279.65", "Ru bonded to 12 Ru, 2.0 Å deep: 280.16"], "structure": {"about": "In Å, with z along the outward normal. The atoms with lines are numbered, and the rest of the species and the slab's nearest atoms follow.", "cell_ang": [[10.788, 0.0, 0.0], [-5.394, 9.343, 0.0], [0.0, 0.0, 20.0]], "atoms": ["S1 0.00 0.00 0.00", "O2 -2.57 -0.12 0.96", "C3 -1.50 -0.07 0.53", "Ru4 -0.31 -0.04 -2.39", "Ru -0.31 -1.60 -4.50", "Ru -1.66 0.74 -4.50", "Ru 1.04 0.74 -4.50", "Ru -1.67 -2.40 -2.46", "Ru 1.05 -2.40 -2.45", "Ru -3.04 -0.03 -2.46", "Ru -1.68 2.32 -2.46", "Ru 2.42 -0.03 -2.46", "Ru 1.06 2.32 -2.45"]}, "run_times": ["the ground state of a slab in VASP, in PBEsol and then RPBE and then r²SCAN (67 atoms): 1,265 s on 16 vCPUs (AMD EPYC).", "a core hole of a slab in VASP, in PBEsol and then RPBE and then r²SCAN, 4 runs (67 atoms): 1,076 to 1,842 s each on 16 vCPUs (AMD EPYC, Intel Xeon)."]}